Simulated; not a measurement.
{"formula": "BaTiRhP2", "space_group": "I-4m2", "property": "orbital make-up of the electronic states", "method": {"name": "r²SCAN, with Löwdin's projections of the states", "program": "our DFT code", "known_error": "In our tests on 61 crystals, our DFT code and VASP agreed within 0.05 eV on a centre and 1 point on a share nine times in ten, but another choice of orbitals often changes a share by 10 to 60% of itself, and typically moves a centre by 0.1 eV, or by 0.3 for an early metal's d and 0.7 for a metal's p."}, "notes": ["Our DFT code projects the states on free atoms' orbitals, made orthogonal by Löwdin's method, and our own script averages over energy, so counts and shares are approximate.", "A shell's centre is the mean energy of the middle 80% of its filled states, over all its element's atoms, and its marks are the means around their 10% and 90% points. Its count includes its share of the bonds, so a formally empty shell has one too.", "Energies are from the Fermi level, and states are counted down to −12 eV, or −17 for Ba 5p, Ti 3d and P 3p. A shell may have gaps between its marks, so its centre is a mean and needn't be a level. Weight in a distant band can pull a mark far out, and the centre too.", "Densities of states are of both spins, and are converged to about 5%, except beside narrow peaks and in dips. Those at the Fermi level are averaged over about 0.1 eV, so beside a steep edge they take in its tail.", "The rest of the states lies in shells that aren't named, such as most elements' outer s, or in no orbital, as between the atoms. Most metals' empty p shells aren't projected on, so their neighbours' counts and shares take in part of that weight.", "The empty d shell of Ba is projected on for the shares, and not for the counts.", "The d shell of Ba is wide enough to take in part of the neighbours' states, so its weight at the Fermi level can be too high.", "These states are calculated without spin–orbit coupling, which would split Ba 5p."], "values": {"filled_shells": {"Ba 5p": {"electrons_per_atom": 6.0, "centre_eV": -13.86, "lower_mark_eV": -14.3, "upper_mark_eV": -13.0}, "Ti 3d": {"electrons_per_atom": 2.9, "centre_eV": -2.23, "lower_mark_eV": -6.2, "upper_mark_eV": -0.4}, "Rh 4d": {"electrons_per_atom": 8.4, "centre_eV": -2.91, "lower_mark_eV": -4.8, "upper_mark_eV": -0.8}, "P 3p": {"electrons_per_atom": 4.1, "centre_eV": -3.42, "lower_mark_eV": -5.0, "upper_mark_eV": -1.1}}, "states_at_the_fermi_level_per_eV_per_atom": 0.4, "mean_states_per_eV_per_atom_in_ranges_from_the_fermi_level": {"−1.5 to 0 eV": 0.58, "−0.3 to 0 eV": 0.48, "0 to 0.3 eV": 0.34, "0 to 1.5 eV": 0.65}, "shares_at_the_fermi_level_percent": {"Rh 4d": 40, "Ti 3d": 30, "P 3p": 19, "Ba 5d": 5, "the rest": 5}, "states_at_the_fermi_level_per_eV_per_atom_of_its_element": {"Ba 5d": 0.11, "Ti 3d": 0.6, "Rh 4d": 0.79, "P 3p": 0.19}}, "structure": {"cell": {"a": 3.972, "c": 13.21}, "sites": [["Ba", "2a", 0, 0, 0], ["Ti", "2c", 0, 0.5, 0.25], ["Rh", "2d", 0, 0.5, 0.75], ["P", "4e", 0, 0, 0.3555]], "relaxed_in": "r²SCAN", "starting_structure": "a calculated one from the Alexandria database"}, "ground_state": {"method": "r²SCAN", "program": "our DFT code", "energy_above_hull_meV_per_atom": 20, "magnetic_order": "none"}, "notes_on_the_results": {"notes": ["Within 1.5 eV of the Fermi level the density of states, per eV and atom and averaged over about 0.1 eV, is highest (1.52) at +0.85 eV. It stays above half of that from +0.68 to +1.03 eV. Within 1.5 eV of the Fermi level it is lowest (0.24) at +0.45 eV."]}, "run_times": {"this_property": ["Our DFT code, r²SCAN single point with density of states, 2 runs (5 atoms, 9×9×9 k-mesh, 17×17×17 k-mesh for the density of states): 23 s each on 16 vCPUs (AMD EPYC).", "Of these, the runs added for the analysis of the shells (methods run: r²SCAN) used 6.1 vCPU-minutes.", "Of these, the runs added for the analysis of the Fermi level (methods run: r²SCAN) used 6.1 vCPU-minutes.", "A calculation may also rest on runs that weren't added for it."]}}